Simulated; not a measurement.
{"formula": "YRhH6", "space_group": "R-3m", "property": "spin–orbit splittings at the band edges", "method": {"name": "r²SCAN with spin–orbit coupling", "program": "dft", "known_error": "In our tests on 11 semiconductors with no atom heavier than tellurium, r²SCAN's split-off energies were typically 5% under the measured ones (in Carrier and Wei, arXiv:cond-mat/0403409), while its gaps are usually too narrow, and its spin splittings have had only one test against measurement (Sakano et al., arXiv:1205.3005)."}, "notes": ["The bands, and so the gap, were made self-consistent with spin–orbit coupling, with no atom moved.", "The crystal has an inversion, which with time reversal keeps every level twofold, so no band's spins are split.", "Coordinates of k are in the reciprocal axes of the conventional cell.", "The remaining notes are on the crystal's structure and ground state.", "The gap in r²SCAN is typically 20 to 30% too narrow, by our tests."], "structure": {"cell": {"a": 4.425, "c": 11.633}, "sites": [["Y", "3a", 0, 0, 0], ["Rh", "3b", 0, 0, 0.5], ["H", "18h", 0.1579, 0.8421, 0.2458]], "relaxed_in": "r²SCAN", "starting_structure": "a calculated one from the Alexandria database"}, "values": {"r²SCAN_gap_without_the_coupling_eV": 1.46, "r²SCAN_gap_with_the_coupling_eV": 1.38, "valence_top_at": "Γ", "conduction_bottom_at": "zone-boundary point k = (0, 0.5, 1)", "valence_spin_splitting_meV": 0, "valence_spin_splitting_coefficient_α_eV_Å": 0, "conduction_spin_splitting_meV": 0, "conduction_spin_splitting_coefficient_α_eV_Å": 0}, "ground_state": {"method": "r²SCAN", "program": "dft", "energy_above_hull_meV_per_atom": 0, "magnetic_order": "none"}, "notes_on_the_results": {"notes": ["Without the coupling, neither edge is a threefold level that lies clear of the other bands, so no split-off energy is given."]}, "run_times": {"this_property": ["r²SCAN+SOC single point with band energies (8 atoms, 5×5×5 k-mesh, with a search for the band edges over many further k-points): 4 s on 16 vCPUs (Intel Xeon)."]}}